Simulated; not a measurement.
{"formula": "AgGa3", "space_group": "Pm-3m", "property": "electric field gradients and quadrupole couplings", "method": {"name": "r²SCAN", "program": "dft", "known_error": "In our tests on 74 crystals, 83 quadrupole couplings of various elements lay typically 10% from the measured ones, and within 25% four times in five, though small ones can be far off."}, "notes": ["Vzz at other sites: Ag 0 by symmetry."], "caution": "Some of these results are doubtful; see the notes after them.", "structure": {"cell": {"a": 4.135}, "sites": [["Ag", "1a", 0, 0, 0], ["Ga", "3c", 0, 0.5, 0.5]], "relaxed_in": "r²SCAN", "starting_structure": "a calculated one from the Alexandria database"}, "values": {"sites": null}, "ground_state": {"method": "r²SCAN", "program": "dft", "energy_above_hull_meV_per_atom": 147, "magnetic_order": "none"}, "notes_on_the_results": {"notes": ["The gradients are for atoms at rest. Vzz is the tensor's principal value of largest size, in 10²¹ V/m², and η its asymmetry. C_Q is the size of eQVzz/h, for ⁶⁹Ga, which has spin 3/2 and Q = +171 mb (Stone, IAEA, INDC(NDS)-0833, 2021). None is given as a value, since a gradient at Ga didn't settle.", "The gradient at Ga didn't settle, since its Vzz of about +0.12 changes by 0.04 on a coarser mesh of k-points.", "At another element's site that isn't called unsure, a coarser mesh of k-points may change the gradient by up to a quarter, or by 0.04 × 10²¹ V/m² where it is small.", "The remaining notes are on the crystal's structure and ground state.", "Another structure of this formula, one from Alexandria in space group Pmm2, lies 66 meV per atom below the crystal."]}, "run_times": {"this_property": ["r²SCAN single point with electric field gradients, 2 runs (4 atoms): 13 s (5,488 k-points) and 25 s (13,718 k-points) on 4 vCPUs (Intel Xeon)."]}}